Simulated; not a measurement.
{"subject": "Diffusion of one Ir adatom on Ta(110) under 1.5% of biaxial compression", "series": ["Adatoms on Ta(110) under 1.5% of biaxial compression, in which the adatom changes", "Ir adatoms on Ta(110), under strain, in which the biaxial strain changes"], "substrate": "The cell has Ta₆₄ and one adatom, in 11.24 × 11.24 Å at 109°, and is 22.5 Å high. It was cut from the bcc crystal (a = 3.294 Å in r²SCAN+rVV10), with close-packed rows along x, and its lowest 32 atoms are held. The clean slab was relaxed in each semilocal method, also from one random shake, which found nothing lower by over 0.02 eV. No other reconstruction was tried, whatever the real face does.", "method": {"r²SCAN+rVV10": "Plane-wave PAW in the DFT code, with a cutoff of 570 eV (the middle of a smooth one), 3 × 3 k-points centred on Γ, Gaussian smearing of 0.15 eV extrapolated to zero, and a dipole correction. Sites and saddles were run without spin, unless a test of each found a lower magnetic state. Each site and saddle is converged to 0.03 eV/Å on DFT's own forces, and each saddle's DFT curvature along its path is negative or nearly zero, unless a doubt says otherwise. Forces had an SCF tolerance of 1e-6 eV an atom, which is looser than the default. Each energy had the default, and the program's search for lower electronic states.", "PBEsol": "Converged in the same way at its own lattice constant (-0.4%), with a cutoff of 420 eV. Its points began at r²SCAN+rVV10's, and it had no search of its own for other sites or paths.", "RPBE": "Converged in the same way at its own lattice constant (+1.4%), with a cutoff of 420 eV. Its points began at r²SCAN+rVV10's, and it had no search of its own for other sites or paths.", "search": "The learned potential PET-MAD-S v1.6.0, corrected to this case's 9 r²SCAN+rVV10 points, proposed the structures. From 6 unlike places it found 1 site and traced 2 paths between sites, and 1 exchange with one surface atom, of which DFT followed the lowest if it came within about 0.6 eV of the hops. Every energy here is DFT's, but which sites a saddle joins, and the stability of each point in other directions, rest on that corrected potential. An exchange that DFT didn't follow can still end far below the adatom's lowest site.", "left_out": "The energies have no zero-point or thermal part, and no spin–orbit coupling. The cell is neutral, and the surface has no defects but those named."}, "known_errors": ["No measurement on a strained, capped, alloyed or partly covered metal was compared. Against 87 measured barriers on flat faces, mostly of metals, r²SCAN+rVV10's median error is 26% (0.08 eV), more often too high than too low, which misses our mark of 20%. Between cases that share an adatom or a substrate and differ by over 0.1 eV, it has the right order in 169 of 186 pairs, with a mean error of 47% of the mean difference. The measurements have errors too, and those of different laboratories sometimes differ severalfold. On the 67 that all three have, the median errors are 25% in r²SCAN+rVV10, 26% in PBEsol and 19% in RPBE.", "Against 26 measured adsorption energies of metal atoms, nearly all on metals, r²SCAN+rVV10's median error is 26% (0.53 eV; always guessing the measured median gives 15%), and it binds too strongly in 21. That misses our mark of 10%.", "A harder search from other starts, begun on another potential, was made for 24 random cases of this sort. It changed none of 31 barriers by over 0.03 eV, and 2 more had a value in only one of the searches. Rearranged structures are only met by chance, and it met one over 0.1 eV below the usual search's lowest in 1 of those cases. In one its lowest site was 1.6 eV (20%) higher.", "In 15 random cases on flat metals, two more layers with a finer k-mesh and more vacuum changed barriers by a mean of 0.01 eV (2% of their mean size) and at most 0.03 eV, and adsorption energies by a mean of 0.04 eV (1% or less of their mean size) and at most 0.14 eV. In 1 case the larger cell gave no barrier. In one more the two cells' lowest sites were unlike structures, 2.8 eV apart.", "In 11 random cases on flat metals, a wider cell changed barriers by a mean of 0.01 eV (3% of their mean size) and at most 0.07 eV, and adsorption energies by a mean of 0.04 eV (1% of their mean size) and at most 0.11 eV. In one more the two cells' lowest sites were unlike structures, 1.1 eV apart."], "meanings": "An adsorption energy is from the clean slab and the free atom, and is negative where the atom binds. A barrier for hopping is the highest saddle on the lowest route that was found from the adatom's lowest site to a copy of it, less that site's energy. A structure counts as rearranged, and not as a site, if an atom of the slab has left its place, or if the adatom lies over 2 Å below where it would touch the slab from above (by covalent radii).", "energies_eV": {"barrier for hopping, in the easiest direction": {"r²SCAN+rVV10": 0.76, "PBEsol": 0.745, "RPBE": 0.725}, "adsorption energy": {"r²SCAN+rVV10": -8.454, "PBEsol": -8.944, "RPBE": -7.624}}, "agreement_between_methods": ["The barrier for hopping spans 0.035 eV among these 3 methods, or 5% of their mean size.", "The adsorption energy spans 1.320 eV among these 3 methods, or 16% of their mean size.", "They agree on the sign of each energy that more than one of them gives."], "rates_per_second": {"about": "At 25, 100, 250 and 400 °C, for crossing one copy of that saddle from the site that its barrier counts from, by transition-state theory with no tunnelling or recrossing. Every method takes r²SCAN+rVV10's prefactors, which treat the adatom alone, on a held slab, as a quantum harmonic oscillator. The prefactors haven't been checked against measurements, and an error of 0.1 eV in a barrier changes a rate 49-fold at 25 °C and 5.6-fold at 400 °C.", "hopping, in the easiest direction": {"prefactor": "1.3e12, 1.3e12, 1.3e12, 1.3e12 (from vibrations of 1.3, 3.5 and 5.2 THz at the site, and 3.4 and 5.3 THz across the saddle)", "r²SCAN+rVV10": "1.8e-1, 7.0e1, 6.1e4, 2.6e6", "PBEsol": "3.3e-1, 1.1e2, 8.5e4, 3.4e6", "RPBE": "7.1e-1, 2.1e2, 1.3e5, 4.8e6", "fastest_over_slowest": "3.9, 3, 2.2, 1.8"}}, "routes_in_r²SCAN+rVV10": {"barrier for hopping, in the easiest direction": "Routes of this height span the whole plane. On the corrected potential one of them has 1 move, of 2.8 Å, and advances by (-2.8, 0.0) Å."}, "sites_and_saddles_in_r²SCAN+rVV10": {"lowest site": {"place": "a long bridge (the lattice's own site)", "nearest_neighbours_A": "2 Ta at 2.45, 2 Ta at 2.79", "height_over_the_clean_slab's_outermost_atom_A": 1.76, "most_displaced_atom_of_the_slab": "Ta, by 0.13 Å", "adatom's_Bader_charge_e": -1.2, "adatom's_Hirshfeld_moment_muB": 0.0, "change_in_the_work_function_eV": -0.23, "atoms_around_the_adatom_A": "Ir 0.00 0.00 0.00; Ta 0.99 1.39 -1.76; Ta -0.98 -1.39 -1.76; Ta -1.84 1.30 -1.64; Ta 1.84 -1.30 -1.64; Ta 0.00 0.00 -4.06"}, "saddle of the hop": {"energy_over_the_lowest_site_eV": 0.76, "place": "a short bridge", "nearest_neighbours_A": "2 Ta at 2.40", "height_over_the_clean_slab's_outermost_atom_A": 1.81, "most_displaced_atom_of_the_slab": "Ta, by 0.20 Å", "adatom's_Bader_charge_e": -1.14, "adatom's_Hirshfeld_moment_muB": 0.0, "change_in_the_work_function_eV": -0.23, "adatom's_rough_share_of_the_motion_along_the_path": 0.94, "atoms_around_the_adatom_A": "Ir 0.00 0.00 0.00; Ta -0.55 1.44 -1.85; Ta 0.55 -1.44 -1.85; Ta 2.23 1.24 -1.67; Ta -2.23 -1.24 -1.67; Ta 3.36 -1.36 -1.78; Ta -3.36 1.36 -1.78"}}, "clean_surface": {"work_function_eV": {"r²SCAN+rVV10": 5.06, "PBEsol": 4.91, "RPBE": 4.71}, "top_layer's_d_band_centre_from_the_Fermi_level_eV": {"r²SCAN+rVV10": {"Ta": 1.24}}}, "free_atom": {"moment_muB": {"r²SCAN+rVV10": 3.0, "PBEsol": 3.0, "RPBE": 3.0}}, "run_times": ["r²SCAN+rVV10 relaxation of a bulk metal in the DFT code (1 atoms): 12 s on 8 vCPUs (AMD EPYC).", "r²SCAN+rVV10 relaxation of a clean slab (64 atoms): 818 s on 16 vCPUs (AMD EPYC).", "search for sites and paths on the learned potential PET-MAD-S v1.6.0 (65 atoms): 132 s on 8 vCPUs (AMD EPYC).", "r²SCAN+rVV10 single points that steer the search in the DFT code, 2 runs (65 atoms): 1,044 to 1,173 s each on 16 vCPUs (Intel Xeon).", "search for sites and paths on the learned potential PET-MAD-S v1.6.0, corrected to the DFT points so far, 2 runs (65 atoms): 139 to 184 s each on 8 vCPUs (AMD EPYC).", "r²SCAN+rVV10 points that settle a minimum, and its search for lower states, in the DFT code (65 atoms): 1,786 s on 16 vCPUs (AMD EPYC).", "convergence of a site or saddle in the DFT code, with no result as it ran out of memory: 1,023 s on 16 vCPUs (AMD EPYC).", "r²SCAN+rVV10 points that settle a saddle, and its search for lower states, in the DFT code (65 atoms): 5,751 s on 32 vCPUs (Intel Xeon).", "r²SCAN+rVV10 single point of a clean slab, with the search for lower states, in the DFT code (64 atoms): 1,872 s on 16 vCPUs (AMD EPYC).", "r²SCAN+rVV10 states of a free atom in the DFT code (1 atoms): 242 s on 8 vCPUs (AMD EPYC).", "r²SCAN+rVV10 single points for the adatom's vibrations in the DFT code, 2 runs (65 atoms): 707 to 804 s each on 16 vCPUs (AMD EPYC, Intel Xeon).", "PBEsol relaxation of a bulk metal in the DFT code (1 atoms): 8 s on 8 vCPUs (AMD EPYC).", "PBEsol relaxation of a clean slab, 2 runs (64 atoms): 75 to 944 s each on 16 vCPUs (AMD EPYC, AMD EPYC 9755).", "PBEsol single point of a clean slab, with the search for lower states, in the DFT code (64 atoms): 721 s on 16 vCPUs (Intel Xeon).", "PBEsol states of a free atom in the DFT code (1 atoms): 30 s on 8 vCPUs (AMD EPYC).", "PBEsol points that settle a minimum, and its search for lower states, in the DFT code (65 atoms): 1,035 s on 16 vCPUs (Intel Xeon).", "PBEsol points that settle a saddle, and its search for lower states, in the DFT code (65 atoms): 592 s on 16 vCPUs (AMD EPYC).", "RPBE relaxation of a bulk metal in the DFT code (1 atoms): 9 s on 8 vCPUs (AMD EPYC).", "RPBE relaxation of a clean slab, 2 runs (64 atoms): 109 to 583 s each on 16 vCPUs (AMD EPYC, Intel Xeon).", "RPBE single point of a clean slab, with the search for lower states, in the DFT code (64 atoms): 486 s on 16 vCPUs (AMD EPYC).", "RPBE states of a free atom in the DFT code (1 atoms): 49 s on 8 vCPUs (AMD EPYC).", "RPBE points that settle a minimum, and its search for lower states, in the DFT code (65 atoms): 575 s on 16 vCPUs (AMD EPYC 9R45).", "RPBE points that settle a saddle, and its search for lower states, in the DFT code (65 atoms): 2,166 s on 16 vCPUs (Intel Xeon)."]}